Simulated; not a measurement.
{"formula": "Ca2HfSnN4", "space_group": "P2/m", "property": "Mössbauer parameters", "of": {"nucleus": "119Sn"}, "method": {"name": "r²SCAN", "program": "dft", "known_error": "In our tests its isomer shifts missed 27 measured ones by 0.12 mm/s on average, and its splittings were typically a quarter off, and too large for tin(II)."}, "notes": ["The parameters are for atoms at rest. Velocities are for the γ ray of 23.87 keV. The splitting has the sign of eQVzz, for the excited level's tabulated quadrupole moment Q of −132 mb (Stone, IAEA, INDC(NDS)-0833, 2021).", "The isomer shift is against CaSnO₃ or SnO₂, from the density at the nucleus by a straight line that is fitted to the measured shifts of 27 sites. How well it ranks similar crystals hasn't been tested.", "Spin–orbit coupling is left out, which can move the gradients at and beside Hf and Sn. In our tests it moved some heavy elements' by next to nothing, and Bi's in Bi₂Se₃ by over half.", "The remaining notes are on the crystal's structure and ground state.", "The gap in r²SCAN is typically 20 to 30% too narrow, by our tests."], "values": {"sites": {"Sn": {"isomer_shift_mm_per_s": 0.66, "quadrupole_splitting_mm_per_s": -0.5, "Vzz_1e21_V_per_m2": 5.93, "asymmetry": 0.35, "Vzz_axis": "towards a neighbouring N"}}}, "structure": {"cell": {"a": 5.728, "b": 3.281, "c": 5.915, "beta": 109.63}, "sites": [["Ca", "1a", 0, 0, 0], ["Ca", "1e", 0.5, 0.5, 0], ["Hf", "1f", 0, 0.5, 0.5], ["Sn", "1g", 0.5, 0, 0.5], ["N", "2m", 0.2302, 0, 0.719], ["N", "2n", 0.2607, 0.5, 0.2854]], "relaxed_in": "r²SCAN", "starting_structure": "a calculated one from the Alexandria database"}, "ground_state": {"method": "r²SCAN", "program": "dft", "energy_above_hull_meV_per_atom": 46, "magnetic_order": "none"}, "notes_on_the_results": {"notes": ["By Löwdin's projections, Sn's valence shell holds 0.92 s and 1.76 p electrons, of which the p orbital along the axis of Vzz holds 0.58 electrons, and the two across it 0.59 each on average. These counts move charge from anions to cations, so they compare only between sites with like neighbours, and to about 0.03 electron. In our tests an imbalance of under 0.2 electron followed the gradient poorly. In a few test crystals an s electron was worth about +3.6 mm/s of shift, and a p electron −0.4."]}, "run_times": {"this_property": ["r²SCAN single point with electric field gradients (8 atoms, 384 k-points): 16 s on 4 vCPUs (AMD EPYC).", "r²SCAN single point (8 atoms, 384 k-points): 16 s on 4 vCPUs (AMD EPYC).", "Together these used 2.1 vCPU-minutes."]}}